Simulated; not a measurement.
{"formula": "ZrCo2", "space_group": "Fd-3m", "property": "relaxed structure and ground state", "method": {"name": "LDA", "program": "dft", "in_general": "The crystal is relaxed with density functional theory in a plane-wave PAW code, using LDA, the local density approximation, with spin. DFT starts from a learned potential's guess (PET-MAD or PET-OMat) where that lies near the starting structure, and from the starting structure too where the guess goes far. A few collinear magnetic orders are tried wherever a moment survives, and the relaxation keeps the starting symmetry unless such an order lowers it. All this is at 0 K, for perfectly ordered crystals, without zero-point energy, spin–orbit coupling, a Hubbard U or long-range dispersion forces.", "caveats": ["Its PAW files were made for PBE, and in tests two programs' LDA formation energies typically differed by 0.01 eV per atom, and by 0.02 in oxides."]}, "values": {"volume_Å3_per_atom": 12.75, "density_g_per_cm3": 9.08, "formation_energy_eV_per_atom": -0.411, "band_gap_eV": 0.0, "magnetic_order": "none"}, "structure": {"origin_choice": 2, "cell": {"a": 6.738}, "sites": [["Zr", "8a", 0.125, 0.125, 0.125], ["Co", "16d", 0.5, 0.5, 0.5]], "relaxed_in": "LDA", "starting_structure": "a measured one from the Crystallography Open Database", "before_relaxation": {"space_group": "Fd-3m", "origin_choice": 2, "cell": {"a": 6.933}, "sites": [["Zr", "8a", 0.125, 0.125, 0.125], ["Co", "16d", 0.5, 0.5, 0.5]]}}, "measured": ["Measured at an unlisted temperature: a = 6.933 Å (Journal of Alloys and Compounds 356, 69, 2003; COD 1532069). The relaxed volume is 8.2% smaller."], "notes_on_the_results": {"notes": ["Relaxed ZrCo₂: space group Fd-3m, 6 atoms in the primitive cell, 12.75 Å³ per atom, 9.08 g/cm³", "Neighbours: Zr has 12 Co at 2.79 Å and 4 Zr at 2.92 Å. Co has 6 Co at 2.38 Å and 6 Zr at 2.79 Å [icosahedron].", "Formation energy: −0.411 eV per atom, from ω-Zr (space group P6/mmm; LDA puts this form 15 meV per atom lower than hcp Zr) and ferromagnetic hcp Co (space group P6_3/mmc).", "Magnetism: no moments. No lower state came from starting with parallel or opposed spins.", "Band gap (LDA): none, so it is a metal. The density of states at the Fermi level, averaged over about 0.1 eV, is 1.19 per eV per atom."]}, "run_times": {"this_calculation": ["LDA single point, 11 runs: from 3 s (6 atoms, 432 k-points, spin-polarised, light settings) to 33 s (12 atoms, 216 k-points, spin-polarised, light settings) on 4 vCPUs, summing to 2.1 min.", "LDA relaxation (6 atoms, 8×8×8 k-mesh, 5 steps): 5 s on 4 vCPUs (AMD EPYC).", "LDA single point with band energies (6 atoms, 8×8×8 k-mesh, bands at 108 k-points): 4 s on 4 vCPUs (AMD EPYC).", "Together these used 9.1 vCPU-minutes."]}}